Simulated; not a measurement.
{"formula": "Fr3Lu(PO4)2", "space_group": "P-3m1", "property": "point defect", "of": {"defect": "F on O's site", "site": ["O", "2d", "1/3", "2/3", 0.8714]}, "method": {"name": "HSE06 supercell at one k-point, with the atoms held where r²SCAN left them after a search in PBEsol, and corrected for its size", "program": "VASP 6.6.1, with our DFT code for the band gap and the permittivities, and pydefect 0.10.1 for the correction", "known_error": "Twenty donors' levels were 0.13 eV from measured ones on average, but the eight deeper than 0.1 eV were 0.3 off and the worst 1.2."}, "notes": ["Charges from +1 to −1 were calculated, in a supercell of 56 atoms whose images lie 10.5 Å apart. There, at one mean-value k-point, away from Γ, VASP relaxed twelve defect structures with PBEsol, and then, with r²SCAN, the best at each charge that the defect held. A relaxation stops, often at its first step in the second functional, once it is predicted to gain under 4 meV more in the first or 8 meV in the second, and that gain is counted. One that runs out of steps may have up to 50 meV left. The size correction (after Kumagai and Oba) uses a static permittivity of 9.5 to 11.4 by axis. Of two sites it is on the one that is lowest at a charge of +1, by 0.37 eV in PBEsol. Its other charges were started only there, and on another site its levels may differ.", "VASP then ran HSE06 on three of the defect's structures and on the perfect cell, with the atoms held. Those are the states that were stable in r²SCAN or might become so, and the hybrid hasn't tested any other charge. The valence-band top is the perfect cell's highest level, moved by r²SCAN's step from its k-point to the true top, and the gap of 6.1 eV is HSE06's by our DFT code. These values leave out spin–orbit coupling, which hardly changes the ground state's gap.", "Only the nearest neighbours are listed, so longer bonds may be left out.", "The remaining notes are on the crystal's structure and ground state.", "Nearly all the compounds of Fr from which the hull is built are copies of like elements' compounds, so a missing competing phase is likelier than usual.", "The gap in r²SCAN is typically 20 to 30% too narrow, by our tests."], "caution": "Some of these results are doubtful; see the notes after them.", "values": {"host_band_gap_eV": 6.08, "stable_charges": [1, -1], "transition_levels": [{"charges": "+1/-1", "above_valence_band_eV": 4.21, "below_conduction_band_eV": 1.87}]}, "structure": {"cell": {"a": 5.768, "c": 8.76}, "sites": [["Fr", "1a", 0, 0, 0], ["Fr", "2d", "1/3", "2/3", 0.2264], ["Lu", "1b", 0, 0, 0.5], ["P", "2d", "1/3", "2/3", 0.6967], ["O", "2d", "1/3", "2/3", 0.8714], ["O", "6i", 0.1865, 0.8135, 0.6382]], "relaxed_in": "r²SCAN", "starting_structure": "a guess, made by putting other elements into a known structure and scaling its cell"}, "ground_state": {"method": "r²SCAN", "program": "our DFT code", "energy_above_hull_meV_per_atom": 0, "magnetic_order": "none"}, "notes_on_the_results": {"notes": ["As the Fermi level rises through the gap, the defect's charge goes from +1 to −1. (+1/−1) lies 4.21 eV above the valence-band top and 1.87 eV below the conduction-band bottom. It takes more than one electron at once (negative U), and there the charge 0 lies 0.55 eV higher.", "Counting from the valence-band top, the study from r²SCAN's energies, in the same gap, has (+1/−1) at 4.17 eV.", "At a charge of +1, it has 1 P at 1.63 Å, where O had 1 P at 1.53 Å. At a charge of −1, it has 4 Fr at 2.77 to 3.01 Å and 3 O at 3.18 Å, where O had 1 P at 1.53 Å and 3 O at 2.51 Å (of which 1 P is now 3.45 Å away), and lies 0.9 Å off the site, and one P atom has moved 1.1 Å away from the defect's site.", "HSE06 often makes so wide a gap too narrow, by a few tenths of an eV or, in the widest, by over 2 eV, so levels may lie further from one edge or both than is given, and one just inside the true gap may be missed."]}, "run_times": {"this_property": ["Our DFT code, r²SCAN single point (14 atoms, 48 k-points): 12 s on 4 vCPUs (Intel Xeon).", "Our DFT code, HSE06 single point with band energies (14 atoms, 36 k-points, bands at 2 k-points): 2.6 min on 16 vCPUs (Intel Xeon).", "Our DFT code, r²SCAN single point with band energies (14 atoms, 100 k-points, bands at 4 k-points): 16 s on 4 vCPUs (Intel Xeon).", "Our DFT code, r²SCAN DFPT Γ-point phonons, permittivity and Born charges with their ground state (14 atoms, 48 k-points, 4×4×4 k-mesh for the field's response in a reduced basis): 3.2 min on 16 vCPUs (AMD EPYC).", "pydefect, finite-size charge corrections, 13 runs: 2 s each on 4 vCPUs (Intel Xeon), summing to 26 s.", "Its runs, timed or not, include those on the perfect crystal, and the semilocal search for the defect's structures."]}}